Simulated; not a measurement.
{"formula": "Cu2HgSnSe4", "space_group": "I-42m", "property": "electron–phonon coupling and superconductivity", "method": {"name": "An attempt at harmonic phonons and their coupling to the electrons by linear response in r²SCAN, without spin–orbit coupling", "program": "dft", "known_error": "In our tests, several metals that have been made had an imaginary phonon in PBEsol, and of the 48 that didn't, three had one in r²SCAN."}, "notes": ["The remaining notes are on the crystal's structure and ground state.", "r²SCAN puts Cu's and Ag's filled d levels too high, so such a compound's gap is typically 0.6 to 1.1 eV too narrow, and can close."], "structure": {"cell": {"a": 5.864, "c": 11.482}, "sites": [["Cu", "4d", 0, 0.5, 0.25], ["Hg", "2a", 0, 0, 0], ["Sn", "2b", 0, 0, 0.5], ["Se", "8i", 0.2425, 0.2425, 0.3582]], "relaxed_in": "r²SCAN", "starting_structure": "a measured one from the Crystallography Open Database"}, "values": {"electron_phonon_coupling_lambda": null, "superconducting_temperature_K": null}, "ground_state": {"method": "r²SCAN", "program": "dft", "energy_above_hull_meV_per_atom": 0, "magnetic_order": "none"}, "notes_on_the_results": {"notes": ["No value is given. Its phonons are real at the calculated wavevectors but come out imaginary between them, as they do in a crystal that is nearly unstable, or on a mesh that is too coarse. One such is 1.6i meV, at q = (0.08, 0, 0) in the reciprocal axes of the cell that is given, which may be a real instability or the interpolation's fault. There were 2 runs, in which the phonons' mesh, the k-points and the Fermi surface's mesh stood for supercells of the following widths. At 11, 34 and 92 Å, some phonons came out imaginary between the calculated wavevectors. At 16, 33 and 98 Å, the run couldn't be completed. Spin–orbit coupling is left out, which may matter with Hg."]}, "run_times": {"this_property": ["r²SCAN single point, 2 runs (8 atoms): 10 s (75 k-points) and 23 s (432 k-points) on 4 vCPUs (AMD EPYC).", "r²SCAN relaxation (8 atoms, 200 k-points, 2 steps): 18 s on 4 vCPUs (AMD EPYC).", "r²SCAN DFPT electron–phonon coupling with its ground state, Boltzmann resistivity and Eliashberg equations, stopped early after an imaginary phonon (8 atoms, 243 k-points, 9-point q-mesh): 1.8 h on 60 vCPUs (Intel Xeon).", "r²SCAN DFPT electron–phonon coupling with its ground state, Boltzmann resistivity and Eliashberg equations, stopped by an error (8 atoms, 128 k-points, 16-point q-mesh): 2.2 h on 60 vCPUs (Intel Xeon).", "Together these used 241 vCPU-hours."]}}